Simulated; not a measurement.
{"formula": "Sr2Pd4ZnAs3", "space_group": "P-4m2", "property": "electric field gradients and quadrupole couplings", "method": {"name": "r²SCAN", "program": "dft", "known_error": "In our tests on 74 crystals, 83 quadrupole couplings of various elements lay typically 10% from the measured ones, and within 25% four times in five, though small ones can be far off."}, "notes": ["The gradients are for atoms at rest. Vzz is the tensor's principal value of largest size. A coupling is the size of eQVzz/h, for the isotope's tabulated quadrupole moment Q (Stone, IAEA, INDC(NDS)-0833, 2021). A site's number counts its element's sites in the structure's order."], "caution": "Some of these results are doubtful; see the notes after them.", "values": {"sites": {"Sr": {"Vzz_1e21_V_per_m2": 0.55, "asymmetry": 0.13, "isotope": "87Sr", "quadrupole_coupling_size_MHz": 4.03, "highest_NQR_line_MHz": 0.671}, "Pd1": {"Vzz_1e21_V_per_m2": null}, "Pd2": {"Vzz_1e21_V_per_m2": null}, "Pd3": {"Vzz_1e21_V_per_m2": null}, "Zn": {"Vzz_1e21_V_per_m2": 2.51, "asymmetry": 0.0, "isotope": "67Zn", "quadrupole_coupling_size_MHz": 7.4, "highest_NQR_line_MHz": 2.22}, "As1": {"Vzz_1e21_V_per_m2": -6.34, "asymmetry": 0.0, "Vzz_axis": "along c", "isotope": "75As", "quadrupole_coupling_size_MHz": 47.6, "highest_NQR_line_MHz": 23.8}, "As2": {"Vzz_1e21_V_per_m2": 2.46, "asymmetry": 0.65, "Vzz_axis": "along c (towards a neighbouring Pd)", "isotope": "75As", "quadrupole_coupling_size_MHz": 18.5, "highest_NQR_line_MHz": 9.86}}}, "structure": {"cell": {"a": 4.392, "c": 10.203}, "sites": [["Sr", "2g", 0, 0.5, 0.2476], ["Pd", "1a", 0, 0, 0], ["Pd", "1b", 0.5, 0.5, 0], ["Pd", "2g", 0, 0.5, 0.6227], ["Zn", "1c", 0.5, 0.5, 0.5], ["As", "1d", 0, 0, 0.5], ["As", "2g", 0, 0.5, 0.8687]], "relaxed_in": "r²SCAN", "starting_structure": "a calculated one from the Alexandria database"}, "ground_state": {"method": "r²SCAN", "program": "dft", "energy_above_hull_meV_per_atom": 67, "magnetic_order": "none"}, "notes_on_the_results": {"notes": ["In 10²¹ V/m², Vzz comes out as +3.44 (asymmetry 0.00) at Pd1, +3.03 (asymmetry 0.00) at Pd2 and +10.2 (asymmetry 0.00) at Pd3. That isn't given as a value, since it's what is left of large parts that cancel, on which our codes have disagreed.", "By Löwdin's projections, As1's p orbital along the axis of Vzz holds 1.29 electrons, and the two across it 1.27 each on average; As2's p orbital along the axis of Vzz holds 1.20 electrons, and the two across it 1.25 each on average. These counts move charge from anions to cations, so they compare only between sites with like neighbours, and to about 0.03 electron. In our tests an imbalance of under 0.2 electron followed the gradient poorly.", "At Sr and Zn, a coarser mesh of k-points may change the gradient by up to a quarter, or by 0.04 × 10²¹ V/m² where it is small."]}, "run_times": {"this_property": ["r²SCAN single point with electric field gradients, 2 runs (10 atoms): 21 s (968 k-points) and 34 s (2,028 k-points) on 16 vCPUs (AMD EPYC).", "r²SCAN single point (10 atoms, 432 k-points): 59 s on 4 vCPUs (AMD EPYC).", "Together these used 19 vCPU-minutes."]}}